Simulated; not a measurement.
{"formula": "Fr2CaAt4", "space_group": "I4/mmm", "property": "refractive index and optical absorption", "method": {"name": "r²SCAN with spin–orbit coupling, by independent particles, with the shift that would give HSE06's gap without the coupling, and without excitons, local fields or phonons", "program": "dft", "known_error": "In our tests it missed 15 measured gaps of compounds of Tl, Pb or Bi by 0.4 eV on average, mostly too low, and eight refractive indices were 4% too high."}, "notes": ["Each transition is smeared by 0.1 eV, which limits how well an onset is placed.", "The onsets rest on HSE06's gap, which is too narrow in such halides, and leave out excitons, which lower a real edge and so take back part of that error. In our tests on five, that gap lay from 1.5 eV under the measured edge of absorption to 0.3 above it.", "The remaining notes are on the crystal's structure and ground state.", "Nearly all the compounds of At and Fr from which the hull is built are copies of like elements' compounds, so a missing competing phase is likelier than usual.", "Spin–orbit coupling, left out unless a result names it, is strong in At. In our r²SCAN tests it raised four astatides' formation energies by 0.2 eV per At atom, lowered KAtF₄'s by as much, and narrowed the astatides' gaps by up to 0.9 eV.", "The gap in r²SCAN+rVV10 is typically 20 to 30% too narrow, by our tests.", "With spin–orbit coupling a gap in r²SCAN+rVV10 is usually too narrow, so it needn't be nearer the real one than the gap without."], "structure": {"cell": {"a": 6.226, "c": 19.771}, "sites": [["Fr", "4e", 0, 0, 0.3604], ["Ca", "2a", 0, 0, 0], ["At", "4c", 0, 0.5, 0], ["At", "4e", 0, 0, 0.1624]], "relaxed_in": "r²SCAN+rVV10", "starting_structure": "a guess, made by putting other elements into another crystal's structure, with its cell estimated from like compounds, by learned potentials and a fit to DFT's volumes"}, "values": {"refractive_index_at_long_wavelengths": 1.95, "electronic_permittivity": 3.81, "refractive_index_at_589_nm": 2.05, "refractive_index_at_589_nm_by_polarisation": {"across c": 2.05, "along c": 2.06}, "birefringence_at_long_wavelengths": 0.006, "birefringence_at_589_nm": 0.005, "abbe_number": 11, "onset_of_direct_absorption_at_1_per_μm_eV": 2.96, "onset_above_band_gap_eV": 0.04, "onset_of_direct_absorption_at_10_per_μm_eV": 3.87, "direct_absorption_at_589_nm_per_μm": 0, "efficiency_of_an_ideal_solar_cell_0.5_μm_thick_by_direct_absorption_percent": 5.0}, "ground_state": {"method": "r²SCAN+rVV10", "program": "dft", "energy_above_hull_meV_per_atom": 33, "magnetic_order": "none"}, "notes_on_the_results": {"notes": ["Every transition is moved up by 0.24 eV, which without the coupling would make the least direct gap 3.78 eV, as in HSE06. The coupling narrows r²SCAN's least direct gap by 0.87 eV, to 2.67 eV, which the shift makes 2.92 eV. It narrows r²SCAN's band gap by 0.74 eV, and the same change turns the 3.66 eV in HSE06 into 2.92 eV.", "The polarisations' onsets lie close together: their spread, from where one reaches 1 per μm to where all do, is 0.03 eV.", "Up to 10 eV, the mean ε₂, smoothed by 0.1 eV, has peaks of 4.2 at 4.7 eV, 4.4 at 5.7 eV and 2.9 at 8.8 eV.", "Sunlight (AM1.5G) offers 2.4 mA/cm² above the band gap of 2.92 eV, of which a film 500 nm thick on a mirror, with no reflection at its front, absorbs 2.1. With only the radiative loss of a perfect absorber with that gap, a film's efficiency would be 5.0%.", "Without the coupling, by the same functional and shift, absorption would reach 1 per μm at 3.80 eV, which is 0.14 eV above its band gap of 3.66 eV; the index at 589 nm would be 1.98; the Abbe number would be 17.4; a film's efficiency would be 0.2%."]}, "run_times": {"this_property": ["r²SCAN single point, 2 runs (7 atoms): 17 s (32 k-points) and 33 s (100 k-points) on 4 vCPUs (Intel Xeon).", "r²SCAN single point with band energies, 2 runs (7 atoms, 32 k-points): 27 s (bands at 14 k-points) and 42 s (bands at 40 k-points) on 4 vCPUs (Intel Xeon).", "HSE06 single point with band energies (7 atoms, 3×3×3 k-mesh, bands at 5 k-points): 26 s on 32 vCPUs (Intel Xeon).", "r²SCAN+SOC single point with band energies (7 atoms, 32 k-points, with a search for the band edges over many further k-points): 2.1 min on 16 vCPUs (Intel Xeon).", "r²SCAN+SOC single point with independent-particle optics (7 atoms, 75 k-points, 4,800-point k-mesh for the optics, 134 empty bands): 80 min on 32 vCPUs (Intel Xeon).", "r²SCAN single point with independent-particle optics (7 atoms, 75 k-points, 4,800-point k-mesh for the optics, 67 empty bands): 6.7 min on 16 vCPUs (Intel Xeon).", "r²SCAN single point with independent-particle optics (7 atoms, 75 k-points, 67 empty bands, k·p interpolation between the k-points): 6.2 min on 4 vCPUs (Intel Xeon).", "Together these used 46 vCPU-hours."]}}